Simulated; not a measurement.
{"formula": "Y3Cu2Sn4", "space_group": "C2/m", "property": "Mössbauer parameters", "of": {"nucleus": "119Sn"}, "method": {"name": "r²SCAN", "program": "dft", "known_error": "In our tests its isomer shifts missed 27 measured ones by 0.12 mm/s on average, and its splittings were typically a quarter off, and too large for tin(II)."}, "notes": ["The parameters are for atoms at rest. Velocities are for the γ ray of 23.87 keV. The splitting has the sign of eQVzz, for the excited level's tabulated quadrupole moment Q of −132 mb (Stone, IAEA, INDC(NDS)-0833, 2021). A site's number counts its element's sites in the structure's order.", "The isomer shift is against CaSnO₃ or SnO₂, from the density at the nucleus by a straight line that is fitted to the measured shifts of 27 sites. How well it ranks similar crystals hasn't been tested.", "Spin–orbit coupling is left out, which can move the gradients at and beside Sn. In our tests it moved some heavy elements' by next to nothing, and Bi's in Bi₂Se₃ by over half."], "values": {"sites": {"Sn1": {"isomer_shift_mm_per_s": 1.76, "quadrupole_splitting_mm_per_s": -1.33, "Vzz_1e21_V_per_m2": 16.1, "asymmetry": 0.01, "Vzz_axis": "at 65° to its shortest bond (to Cu)"}, "Sn2": {"isomer_shift_mm_per_s": 1.93, "quadrupole_splitting_mm_per_s": 1.62, "Vzz_1e21_V_per_m2": -18.9, "asymmetry": 0.47, "Vzz_axis": "at 51° to its shortest bond (to Cu)"}}, "mean_isomer_shift_mm_per_s": 1.85}, "structure": {"cell": {"a": 11.429, "b": 4.405, "c": 8.588, "beta": 105.34}, "sites": [["Y", "2a", 0, 0, 0], ["Y", "4i", 0.3717, 0, 0.3089], ["Cu", "4i", 0.2937, 0, 0.6059], ["Sn", "4i", 0.0797, 0, 0.3838], ["Sn", "4i", 0.2967, 0, 0.915]], "relaxed_in": "r²SCAN", "starting_structure": "a calculated one from the Alexandria database"}, "ground_state": {"method": "r²SCAN", "program": "dft", "energy_above_hull_meV_per_atom": 43, "magnetic_order": "none"}, "notes_on_the_results": {"notes": ["By Löwdin's projections, Sn1's valence shell holds 1.40 s and 3.23 p electrons, of which the p orbital along the axis of Vzz holds 0.91 electrons, and the two across it 1.16 each on average; Sn2's valence shell holds 1.39 s and 3.02 p electrons, of which the p orbital along the axis of Vzz holds 1.19 electrons, and the two across it 0.91 each on average. These counts move charge from anions to cations, so they compare only between sites with like neighbours, and to about 0.03 electron. In our tests such counts followed large changes of a gradient, but not always those of about 10%. In a few test crystals an s electron was worth about +3.6 mm/s of shift, and a p electron −0.4."]}, "run_times": {"this_property": ["r²SCAN single point with electric field gradients, 2 runs (9 atoms): 23 s (972 k-points) and 34 s (1,920 k-points) on 16 vCPUs (AMD EPYC).", "r²SCAN single point (9 atoms, 480 k-points): 19 s on 16 vCPUs (AMD EPYC).", "Together these used 20 vCPU-minutes."]}}